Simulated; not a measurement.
{"material": "ZrO2 with Sc on 6.25% of the cation sites, compensating vacancies on 1.56% of the O sites and uncompensated vacancies on 3.12% of the O sites, stress-free", "series": ["ZrO2 with 2 Sc on cation sites, 1 anion vacancy and n uncompensated anion vacancies, in a cell of 32 formula units, stress-free: the number n changes", "Fluorite oxides with 2 Sc on cation sites, 1 anion vacancy and 2 uncompensated anion vacancies, in a cell of 32 formula units, stress-free: the host changes", "ZrO2 with 2 X on cation sites, 1 anion vacancy and 2 uncompensated anion vacancies, in a cell of 32 formula units, stress-free: the element X changes"], "method": "Plane-wave PAW DFT in our DFT code, with static nuclei, in a neutral periodic cell of 32 formula units, Zr30Sc2O61. Structures were searched with the learned potential PET-MAD, which also proposed the steps, and relaxed on r²SCAN+rVV10's forces at the k-point (¼, ¼, ¼). Values in r²SCAN, PBEsol and LDA are each relaxed again in that functional, on its own lattice, and HSE06's are single points on the r²SCAN+rVV10 structures. Energies, gaps and charges are taken on four k-points that include Γ, after a search for lower electronic states, which also tries spin in the main method, and in the others if the gap is narrow. A gap is between the last filled and the first empty level there, a defect's included. The smooth cutoff is centred at 570 eV, or 510 eV in HSE06. The cell's edges are free and its angles held. The polar phase's long axis is a, its polar and spacer layers alternate along b, and its polar axis is c. Space groups are those of the pure oxides. The starting state was tested for a plateau by relaxing its atoms further, towards 0.001 eV/Å, and then its cell if they moved, and any fall of over 0.5 meV per formula unit was kept. The reversed states and any minimum on a route weren't tested so. The cations are in one fixed quasi-random arrangement. Coordinations are Hoppe's effective ones, with their weighted bond lengths. The dopants' and vacancies' sites aren't searched again in the reversed state, so it can differ in energy. Uniform reversal is a climbing elastic band on which the rows of anions along c are held in step, as is the ions' net shift along a and b. The atoms are otherwise free. A barrier is its top over the starting state. That top wasn't tested for a second unstable direction, so a lower way may lie beside it. The polarisation is half the charge that a reversal moves along c, by Berry phases. Those phases, and the images' and the reversed state's energies, are at (¼, ¼, ¼). The steepest slope is the field along c at which the band's own path would run downhill throughout. Nothing is relaxed in a field, so it only estimates the intrinsic coercive field. Real films switch by nuclei and moving walls, at lower fields. The free path holds no atoms, and its barrier depends on the cell's size. It was searched with PET-MAD, on which its way between the saddles rests. The other methods have only the saddle that is highest in the main one. PET-MAD would relax an uncompensated vacancy as a charged one, so it searched with those filled, and DFT refined the summits with them empty. So a path that begins at such a vacancy wasn't looked for.", "known_errors": ["The checks against measurements give mean differences, for r²SCAN+rVV10 unless another method is named. Our marks were set beforehand. A value's is in brackets, and changes between compositions or stresses have to be within 50% of their size, with 80% going the right way.", "The polarisation by the tetragonal route, against spontaneous ones inferred from Y-doped HfO2 films: 12% off on 3 values (mark 20%). This met our marks.", "That polarisation, against √3 times the remanent one of (111) HfO2 films with Ce, Y or Zr: 2.1 times as large on 5 values (mark 20%); the changes are 46% off; 2 of 2 go the right way. This missed our marks. A remanent value counts only the part of a film that is polar and switches.", "The steepest slope of a uniform reversal's energy against its polarisation, on the route where it's least, against the coercive fields along c of (111) HfO2 films with Ce, Y or Zr: 7.7 times as large on 5 values (mark 50%). This missed our marks. Films switch by nuclei and moving walls.", "Barriers have no measured values. Other dopants weren't checked, nor the effects of vacancies or strain.", "VASP's r²SCAN+rVV10 differs by 4% on 22 barriers (of 74 meV per formula unit on average).", "In undoped crystals, on 24 barriers (of 106 meV per formula unit on average), the differences from the RPA are 5% for r²SCAN+rVV10, 7% for r²SCAN, 5% for PBEsol, 9% for LDA and 12% for HSE06.", "The free path is searched twice, the second time harder, and the lower sound one is kept. ", "Our DFT code warns that the Berry phases' mesh is coarse, but 2×2×4 k-points changed 15 polarisations by 0.3% at most.", "Another quasi-random arrangement of the dopants changed 48 uniform barriers by 11% on average, and 37 meV per formula unit at most."], "doubts": ["Some of these results are doubtful; see the notes after them."], "starting_state": {"r²SCAN+rVV10": {"a_b_c_A": [5.259, 5.059, 5.079], "volume_per_cation_site_A3": 33.77, "by_element": {"Sc": {"coordination": 6.2, "bond_A": 2.136, "bader_charge_e": 2.11}, "Zr": {"coordination": 6.4, "bond_A": 2.139, "bader_charge_e": 2.6}, "O": {"coordination": 3.4, "bond_A": 2.139, "bader_charge_e": -1.35}}, "mean_anion_shifts_from_fluorite_A": {"tetragonal_along_a": 0.355, "polar_along_c": 0.276, "antipolar_along_c": 0.275}}, "gap_eV": {"r²SCAN+rVV10": 1.36, "HSE06": 1.95}}, "uniform_reversal": {"by the tetragonal structure": {"motion": "The threefold oxygens go back through their fluorite sites, and the same layers end polar.", "barrier_meV_per_formula_unit": {"r²SCAN+rVV10": 30.7, "r²SCAN": 30.7, "PBEsol": 31.4, "HSE06": 30.1}, "polarisation_uC_per_cm2": {"r²SCAN+rVV10": 48.9, "r²SCAN": 47.0, "PBEsol": 50.2, "LDA": 52.0}, "steepest_slope_as_a_field_there_and_back_MV_per_cm": {"r²SCAN+rVV10": [7.2, 6.9], "r²SCAN": [7.1, 6.6], "PBEsol": [7.3, 7.3], "LDA": [10.1, 8.5]}, "reversed_state's_energy_meV_per_formula_unit": {"r²SCAN+rVV10": 10.0, "r²SCAN": 10.2, "PBEsol": 9.4, "LDA": 9.5}, "r²SCAN+rVV10": {"tetragonal_minimum": "yes", "anions'_mean_travel_against_the_cations_A": 0.551, "effective_charge_of_an_anion_over_that_travel_e": -1.97, "images": {"charge_switched_uC_per_cm2": [0.0, 6.5, 12.7, 18.0, 22.4, 34.5, 46.8, 56.4, 66.5, 75.8, 84.6, 91.9, 97.9], "energy_meV_per_formula_unit": [0.0, 4.6, 13.8, 20.3, 22.0, 12.7, 2.1, 9.7, 24.5, 30.7, 24.0, 13.9, 10.0], "largest_force_left_eV_per_A": 0.08}}, "top": {"r²SCAN+rVV10": {"a_b_c_A": [5.224, 5.081, 5.088], "volume_per_cation_site_A3": 33.76, "by_element": {"Sc": {"coordination": 6.1, "bond_A": 2.13, "bader_charge_e": 2.12}, "Zr": {"coordination": 6.2, "bond_A": 2.135, "bader_charge_e": 2.61}, "O": {"coordination": 3.3, "bond_A": 2.135, "bader_charge_e": -1.35}}, "mean_anion_shifts_from_fluorite_A": {"tetragonal_along_a": 0.299, "polar_along_c": -0.144, "antipolar_along_c": -0.121}}, "gap_eV": {"r²SCAN+rVV10": 1.35, "HSE06": 1.99}}}, "with the layers changing roles": {"motion": "The spacer layers turn polar as the polar ones turn into spacers. Halfway is the Pbcn structure, or the tetragonal one where the antipolar shift vanishes.", "barrier_meV_per_formula_unit": null, "polarisation_uC_per_cm2": {"r²SCAN+rVV10": 52.5, "PBEsol": 53.6, "LDA": 55.4}, "no_polarisation": {"r²SCAN": "The Berry phase's branch couldn't be followed from one image to the next."}, "steepest_slope_as_a_field_there_and_back_MV_per_cm": {"PBEsol": [7.7, 5.1], "LDA": [9.2, 8.2]}, "reversed_state's_energy_meV_per_formula_unit": {"r²SCAN+rVV10": 18.7, "r²SCAN": 19.3, "PBEsol": 17.0, "LDA": 15.8}, "no_field": "In r²SCAN+rVV10 the band takes another way, or is too irregular for one.", "antipolar_shift_near_halfway_A": {"r²SCAN+rVV10": 0.01, "r²SCAN": 0.0, "PBEsol": 0.01, "LDA": 0.01}, "r²SCAN+rVV10": {"anions'_mean_travel_against_the_cations_A": 0.547, "effective_charge_of_an_anion_over_that_travel_e": -2.12, "images": {"charge_switched_uC_per_cm2": [0.0, 5.9, 11.6, 17.9, 24.7, 32.0, 42.7, 57.5, 67.2, 81.9, 86.2, 86.9, 93.3, 99.2, 105.0], "energy_meV_per_formula_unit": [0.0, 3.8, 12.5, 20.6, 22.8, 16.9, 5.1, 16.5, 59.3, 37.1, 36.3, 35.8, 30.0, 22.5, 18.7], "largest_force_left_eV_per_A": 2.12}}, "top": {"r²SCAN+rVV10": {"a_b_c_A": [5.181, 5.085, 5.085], "volume_per_cation_site_A3": 33.49, "by_element": {"Sc": {"coordination": 6.3, "bond_A": 2.179, "bader_charge_e": 2.06}, "Zr": {"coordination": 6.4, "bond_A": 2.146, "bader_charge_e": 2.62}, "O": {"coordination": 3.4, "bond_A": 2.147, "bader_charge_e": -1.36}}, "mean_anion_shifts_from_fluorite_A": {"tetragonal_along_a": 0.245, "polar_along_c": -0.083, "antipolar_along_c": 0.058}, "moment_muB": 2.0}, "gap_eV": {"r²SCAN+rVV10": 0.17, "HSE06": 0.62}}}, "across the cation planes": {"motion": "The threefold oxygens go on through a plane of cations, by the Pbcm structure. That moves charge the opposite way to the other two routes.", "barrier_meV_per_formula_unit": {"r²SCAN+rVV10": 126.6, "r²SCAN": 141.2, "PBEsol": 127.6, "LDA": 119.1, "HSE06": 163.3}, "polarisation_uC_per_cm2": {"r²SCAN+rVV10": 66.2, "r²SCAN": 67.5, "PBEsol": 65.8, "LDA": 65.6}, "steepest_slope_as_a_field_there_and_back_MV_per_cm": {"r²SCAN+rVV10": [13.3, 12.7], "r²SCAN": [14.3, 13.8], "PBEsol": [13.6, 13.2], "LDA": [13.1, 12.7]}, "reversed_state's_energy_meV_per_formula_unit": {"r²SCAN+rVV10": 13.7, "r²SCAN": 13.9, "PBEsol": 12.5, "LDA": 13.1}, "r²SCAN+rVV10": {"anions'_mean_travel_against_the_cations_A": 0.728, "effective_charge_of_an_anion_over_that_travel_e": -2.01, "images": {"charge_switched_uC_per_cm2": [0.0, 8.1, 18.3, 31.7, 48.8, 68.4, 84.7, 100.1, 113.8, 124.4, 132.4], "energy_meV_per_formula_unit": [0.0, 6.8, 29.4, 66.6, 107.5, 126.5, 113.2, 80.2, 43.7, 20.5, 13.7], "largest_force_left_eV_per_A": 0.05}}, "top": {"r²SCAN+rVV10": {"a_b_c_A": [5.29, 5.029, 4.921], "volume_per_cation_site_A3": 32.73, "by_element": {"Sc": {"coordination": 5.4, "bond_A": 2.092, "bader_charge_e": 2.09}, "Zr": {"coordination": 6.0, "bond_A": 2.128, "bader_charge_e": 2.59}, "O": {"coordination": 3.1, "bond_A": 2.116, "bader_charge_e": -1.34}}, "mean_anion_shifts_from_fluorite_A": {"tetragonal_along_a": 0.383, "polar_along_c": 0.633, "antipolar_along_c": 0.633}}, "gap_eV": {"r²SCAN+rVV10": 1.02, "HSE06": 1.6}}}}, "easiest_uniform_route": {"r²SCAN+rVV10": "by the tetragonal structure", "r²SCAN": "by the tetragonal structure", "PBEsol": "by the tetragonal structure", "HSE06": "by the tetragonal structure"}, "lowest_free_path_found": {"search": "PET-MAD relaxed 14 paths, towards 3 reversed states. The one that was kept, by its r²SCAN+rVV10 top, began as the route by the tetragonal structure, taken as a moving front. It has 2 high summits in PET-MAD, of which r²SCAN+rVV10 refined 2.", "barrier_meV_per_formula_unit": {"r²SCAN+rVV10": 27.3, "HSE06": 29.1}, "note": "Its rows of oxygen are in step at its top, as at a saddle of uniform reversal, though a single atom can lead the motion there. That top is lower than the bands above found.", "r²SCAN+rVV10": {"barrier_eV_per_cell": 0.87, "rows_of_oxygen_at_the_top": {"under a fifth of the way": 0, "on their way": 8, "over four fifths of the way": 0}}, "top": {"r²SCAN+rVV10": {"a_b_c_A": [5.208, 5.08, 5.085], "volume_per_cation_site_A3": 33.64, "by_element": {"Sc": {"coordination": 6.1, "bond_A": 2.129, "bader_charge_e": 2.12}, "Zr": {"coordination": 6.2, "bond_A": 2.138, "bader_charge_e": 2.61}, "O": {"coordination": 3.3, "bond_A": 2.138, "bader_charge_e": -1.35}}, "mean_anion_shifts_from_fluorite_A": {"tetragonal_along_a": 0.283, "polar_along_c": -0.111, "antipolar_along_c": -0.089}}, "gap_eV": {"r²SCAN+rVV10": 1.41, "HSE06": 2.04}}}, "changes": {"from": "ZrO2 with Sc on 6.25% of the cation sites and compensating vacancies on 1.56% of the O sites, stress-free", "the barrier to uniform reversal by the tetragonal structure, in meV per formula unit": {"r²SCAN+rVV10": 0.9, "r²SCAN": 0.5, "PBEsol": 1.8, "LDA": 3.0, "HSE06": -0.1, "methods_agree_on_the_sign": "too close to tell"}, "the barrier to uniform reversal across the cation planes, in meV per formula unit": {"r²SCAN+rVV10": -6.0, "r²SCAN": -2.0, "PBEsol": -7.6, "LDA": -14.2, "HSE06": 0.6, "methods_agree_on_the_sign": "too close to tell"}, "the barrier on the lowest free path found, in meV per formula unit": {"r²SCAN+rVV10": -0.6, "HSE06": 0.4, "methods_agree_on_the_sign": "too close to tell among these, but there is no value in r²SCAN, PBEsol and LDA"}, "the polarisation that reverses by the tetragonal structure, in μC/cm²": {"r²SCAN+rVV10": -0.7, "r²SCAN": -0.8, "PBEsol": -0.1, "LDA": 0.0, "methods_agree_on_the_sign": "too close to tell"}, "the polarisation that reverses across the cation planes, in μC/cm²": {"r²SCAN+rVV10": -0.2, "r²SCAN": -0.1, "PBEsol": -0.4, "LDA": -0.8, "methods_agree_on_the_sign": "too close to tell"}}, "r²SCAN+rVV10_structure_at_the_top_by_the_tetragonal_structure": {"cell_A": [[10.449, 0.0, 0.0], [0.0, 10.161, 0.0], [0.0, 0.0, 10.177]], "fractional_positions": {"Sc": "0.9890 0.0051 0.0314; 0.2509 0.5178 0.2929", "Zr": "0.9903 0.0055 0.5271; 0.0115 0.2494 0.2695; 0.0062 0.2450 0.7795; 0.9943 0.5031 0.0310; 0.9907 0.5028 0.5238; 0.0100 0.7498 0.2711; 0.0106 0.7473 0.7819; 0.2574 0.0039 0.2765; 0.2575 0.0026 0.7780; 0.2393 0.2263 0.0086; 0.2341 0.2498 0.5271; 0.2567 0.5058 0.7809; 0.2412 0.7403 0.0311; 0.2371 0.7466 0.5319; 0.4919 0.0046 0.0275; 0.4932 0.0084 0.5289; 0.5073 0.2420 0.2879; 0.5024 0.2549 0.7754; 0.5099 0.5084 0.0181; 0.4887 0.5067 0.5228; 0.5038 0.7459 0.2745; 0.5079 0.7517 0.7724; 0.7610 0.9999 0.2754; 0.7610 0.0070 0.7760; 0.7353 0.2458 0.0327; 0.7417 0.2476 0.5268; 0.7570 0.5030 0.2777; 0.7628 0.5105 0.7763; 0.7453 0.7508 0.0268; 0.7435 0.7476 0.5263", "O": "0.1425 0.1135 0.1482; 0.1024 0.1197 0.3963; 0.1422 0.1134 0.6461; 0.1121 0.1099 0.8979; 0.1049 0.3614 0.1255; 0.1574 0.3667 0.3841; 0.0792 0.3555 0.6255; 0.1626 0.3521 0.8690; 0.1429 0.6147 0.1515; 0.1035 0.6226 0.4012; 0.1439 0.6099 0.6509; 0.1102 0.6088 0.9012; 0.0911 0.8574 0.1226; 0.1673 0.8632 0.3773; 0.0811 0.8562 0.6247; 0.1757 0.8439 0.8693; 0.3889 0.1504 0.1374; 0.3569 0.1381 0.4016; 0.3933 0.1308 0.6616; 0.4076 0.3970 0.3677; 0.3378 0.3858 0.6364; 0.3982 0.3678 0.9139; 0.3939 0.6072 0.1524; 0.3570 0.6464 0.4038; 0.3925 0.6316 0.6529; 0.3643 0.6301 0.9013; 0.3420 0.8836 0.1290; 0.4229 0.9039 0.3663; 0.3371 0.8910 0.6200; 0.4198 0.9028 0.8692; 0.6383 0.1152 0.1597; 0.6417 0.1166 0.6457; 0.5942 0.1290 0.9041; 0.5790 0.3601 0.1299; 0.6606 0.3529 0.3735; 0.5827 0.3631 0.6263; 0.6562 0.3756 0.8839; 0.6480 0.6161 0.1450; 0.6044 0.6137 0.3948; 0.6433 0.6184 0.6469; 0.6124 0.6269 0.8953; 0.5879 0.8568 0.1265; 0.6620 0.8617 0.3788; 0.5867 0.8607 0.6268; 0.6653 0.8698 0.8814; 0.8890 0.1386 0.1504; 0.8455 0.1280 0.4028; 0.8934 0.1385 0.6484; 0.8498 0.1436 0.8976; 0.8392 0.3903 0.1255; 0.9091 0.3865 0.3757; 0.8310 0.3988 0.6241; 0.9160 0.3971 0.8735; 0.8947 0.6325 0.1506; 0.8529 0.6309 0.3996; 0.8955 0.6391 0.6488; 0.8614 0.6400 0.9003; 0.8421 0.8891 0.1275; 0.9156 0.8890 0.3763; 0.8321 0.8982 0.6215; 0.9197 0.8991 0.8697"}}, "notes_on_the_results": {"doubts": ["The free path reaches the same state as the route by the tetragonal structure over a lower top whose rows are also in step, so that band's barrier may be only an upper bound. The rest of the free path needn't be uniform, though.", "A force of 2.12 eV/Å is left in the top of the route with the layers changing roles, so its energy isn't given.", "In r²SCAN, the top of the route with the layers changing roles didn't settle, so it has no value there.", "The search for electronic states lowered the top of the route with the layers changing roles by 0.15 eV a cell in r²SCAN+rVV10 and 0.19 eV a cell in HSE06. The lower energy is used, but the atoms weren't relaxed again in that state.", "r²SCAN+rVV10 found no saddle near the free path's top, which was only relaxed across PET-MAD's path, and wasn't relaxed in other functionals."]}, "run_times": ["tighter r²SCAN+rVV10 relaxations of the phases in our DFT code, 4 runs (93 atoms): 60 to 79 s each on 8 vCPUs (AMD EPYC, Intel Xeon).", "one route's r²SCAN+rVV10 relaxations and elastic bands in our DFT code, with starts and steps from PET-MAD, 4 runs (93 atoms): 2,387 to 15,410 s each on 8 vCPUs (AMD EPYC, Intel Xeon).", "a search for paths with PET-MAD, and its r²SCAN+rVV10 saddles in our DFT code, 2 runs (93 atoms): 1,715 to 2,100 s each on 16 vCPUs (AMD EPYC, Intel Xeon).", "r²SCAN+rVV10 single points in our DFT code, with a search for lower electronic states and Bader charges (93 atoms): 5,258 s on 8 vCPUs (Intel Xeon).", "the phases, bands and saddle relaxed again in r²SCAN, in our DFT code, with steps from PET-MAD (93 atoms): 17,989 s on 8 vCPUs (Intel Xeon).", "tighter r²SCAN relaxations of the phases in our DFT code (93 atoms): 477 s on 8 vCPUs (Intel Xeon).", "r²SCAN single points in our DFT code, with a search for lower electronic states (93 atoms): 2,552 s on 8 vCPUs (Intel Xeon).", "the phases, bands and saddle relaxed again in PBEsol, in our DFT code, with steps from PET-MAD (93 atoms): 2,182 s on 8 vCPUs (AMD EPYC).", "tighter PBEsol relaxations of the phases in our DFT code (93 atoms): 291 s on 8 vCPUs (Intel Xeon).", "PBEsol single points in our DFT code, with a search for lower electronic states (93 atoms): 417 s on 8 vCPUs (Intel Xeon).", "the phases, bands and saddle relaxed again in LDA, in our DFT code, with steps from PET-MAD (93 atoms): 3,863 s on 8 vCPUs (Intel Xeon).", "tighter LDA relaxations of the phases in our DFT code (93 atoms): 193 s on 8 vCPUs (Intel Xeon).", "LDA single points in our DFT code, with a search for lower electronic states (93 atoms): 1,231 s on 8 vCPUs (Intel Xeon).", "HSE06 single points in our DFT code, with a search for lower electronic states (93 atoms): 13,859 s on 16 vCPUs (Intel Xeon 6975P-C).", "r²SCAN+rVV10 single points in our DFT code, with a search for lower electronic states and Berry phases (93 atoms): 2,117 s on 8 vCPUs (AMD EPYC).", "r²SCAN single points in our DFT code, with a search for lower electronic states and Berry phases (93 atoms): 3,728 s on 8 vCPUs (AMD EPYC 9755).", "PBEsol single points in our DFT code, with a search for lower electronic states and Berry phases (93 atoms): 1,006 s on 8 vCPUs (Intel Xeon).", "LDA single points in our DFT code, with a search for lower electronic states and Berry phases (93 atoms): 623 s on 8 vCPUs (AMD EPYC)."]}